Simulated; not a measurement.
{"formula": "CaZnSi3O8", "space_group": "P-1", "property": "orbital make-up of the electronic states", "method": {"name": "r²SCAN, with Löwdin's projections of the states", "program": "our DFT code", "known_error": "In our tests on 61 crystals, our DFT code and VASP agreed within 0.05 eV on a centre and 1 point on a share nine times in ten, but another choice of orbitals often changes a share by 10 to 60% of itself, and typically moves a centre by 0.1 eV, or by 0.3 for an early metal's d and 0.7 for a metal's p."}, "notes": ["Our DFT code projects the states on free atoms' orbitals, made orthogonal by Löwdin's method, and our own script averages over energy, so counts and shares are approximate.", "A shell's centre is the mean energy of the middle 80% of its filled states, over all its element's atoms, and its marks are the means around their 10% and 90% points. Its count includes its share of the bonds, so a formally empty shell has one too.", "What a shell has below the lowest energy that is counted, as in the 2s bands of N, O and F, is left out, so its count can be short.", "In our tests against measurement (in arXiv:1505.05245 and arXiv:2007.11150), r²SCAN put the d states of Zn and Cd 1.6 to 3.2 eV too high.", "Energies are from the valence-band top, and states are counted down to −12 eV, or −17 for Zn 3d. A shell may have gaps between its marks, so its centre is a mean and needn't be a level. Weight in a distant band can pull a mark far out, and the centre too.", "The shares of the highest filled and the lowest empty state are means over any states that are degenerate with them. Those within 0.3 eV can differ, since a flatter band nearby can outweigh that state.", "The empty d shell of Ca is projected on for the shares, and not for the counts.", "The d shell of Ca is wide enough to take in part of the neighbours' states, so its weight in the filled states can be too high.", "The remaining notes are on the crystal's structure and ground state.", "The gap in r²SCAN is typically 20 to 30% too narrow, by our tests."], "caution": "Some of these results are doubtful; see the notes after them.", "values": {"filled_shells": {"Zn 3d": {"electrons_per_atom": 9.9, "centre_eV": -3.7, "lower_mark_eV": -4.9, "upper_mark_eV": -1.3}, "Si 3p": {"electrons_per_atom": 0.9, "centre_eV": -4.72, "lower_mark_eV": -7.4, "upper_mark_eV": -1.9}, "O 2p": {"electrons_per_atom": 5.2, "centre_eV": -2.85, "lower_mark_eV": -6.5, "upper_mark_eV": -0.7}}, "shares_within_0.3_eV_of_the_valence_band_top_percent": {"O 2p": 89, "Zn 3d": 8, "Si 3p": 1, "Ca 3d": 1, "the rest": 2}, "shares_within_0.3_eV_of_the_conduction_band_bottom_percent": {"O 2p": 4, "Si 3p": 1, "Ca 3d": 1, "the rest": 93}, "shares_of_the_highest_filled_state_percent": {"O 2p": 89, "Zn 3d": 8, "Si 3p": 1, "Ca 3d": 1, "the rest": 1}, "shares_of_the_lowest_empty_state_percent": {"O 2p": 2, "Ca 3d": 1, "Si 3p": 1, "the rest": 95}}, "structure": {"cell": {"a": 7.214, "b": 8.117, "c": 7.963, "alpha": 53.88, "beta": 73.66, "gamma": 63.74}, "sites": [["Ca", "2i", 0.1484, 0.2241, 0.0454], ["Zn", "2i", 0.2057, 0.6754, 0.6367], ["Si", "2i", 0.2483, 0.3336, 0.3399], ["Si", "2i", 0.3084, 0.9181, 0.7771], ["Si", "2i", 0.3687, 0.7246, 0.2213], ["O", "2i", 0.0492, 0.4038, 0.2271], ["O", "2i", 0.175, 0.791, 0.8045], ["O", "2i", 0.2315, 0.1714, 0.589], ["O", "2i", 0.2656, 0.8446, 0.3468], ["O", "2i", 0.2738, 0.5418, 0.2985], ["O", "2i", 0.2826, 0.9293, 0.9825], ["O", "2i", 0.3845, 0.3696, 0.7913], ["O", "2i", 0.4448, 0.2026, 0.2489]], "relaxed_in": "r²SCAN", "starting_structure": "a measured one from the Crystallography Open Database"}, "ground_state": {"method": "r²SCAN", "program": "our DFT code", "energy_above_hull_meV_per_atom": 4, "magnetic_order": "none"}, "notes_on_the_results": {"notes": ["The rest of the states lies in shells that aren't named, such as most elements' outer s, or in no orbital, as between the atoms. At the conduction-band bottom it is so large that the named shells are a poor description. Most metals' empty p shells aren't projected on, so their neighbours' counts and shares take in part of that weight.", "The remaining notes are on the crystal's structure and ground state.", "The crystal's relaxation began in space group P-1 with 52 atoms in the primitive cell, and ended within 0.03 Å of a smaller cell in that group."]}, "run_times": {"this_property": ["Our DFT code, r²SCAN single point with density of states, 2 runs (26 atoms, 4×4×4 k-mesh, 9×9×9 k-mesh for the density of states): 70 to 89 s each on 16 vCPUs (AMD EPYC).", "Of these, the runs added for the analysis of the shells (methods run: r²SCAN) used 19 vCPU-minutes.", "Of these, the runs added for the analysis of the band edges (methods run: r²SCAN) used 24 vCPU-minutes.", "A calculation may also rest on runs that weren't added for it."]}}